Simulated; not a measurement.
{"formula": "HgZnS2", "space_group": "Pmn2_1", "property": "Bader charges", "method": {"name": "r²SCAN, with Bader's analysis of the density", "program": "our DFT code", "known_error": "In our tests on over 100 crystals, our DFT code's and VASP's mean charges of an element differed by 0.01 e in the median, and by about 0.3 e at most, in perchlorates, where our DFT code's match a calculation with all the electrons."}, "notes": ["Sites are numbered by element in the order of the structure's list, and are given only where an element's atoms differ by 0.05 e or more.", "A Bader charge is not an oxidation state: in a salt it's usually smaller, and in an alloy it also counts how the atoms share the space.", "Our own script averages the atoms' charges, and gives any maximum of the density on a bond between two like atoms of a non-metal or metalloid to those atoms.", "The values leave out spin–orbit coupling."], "caution": "The crystal's structure or ground state is in some doubt; see the notes after the results.", "structure": {"cell": {"a": 3.959, "b": 8.032, "c": 5.66}, "sites": [["Hg", "2a", 0, 0.1402, 0], ["Zn", "2a", 0, 0.6165, 0.0062], ["S", "2a", 0, 0.3956, 0.7342], ["S", "2a", 0, 0.8606, 0.7869]], "relaxed_in": "r²SCAN", "starting_structure": "a calculated one from the Alexandria database"}, "values": {"mean_charges_e": {"Hg": 0.6, "Zn": 0.97, "S": -0.78}, "charges_of_unlike_sites_e": {"S1": -0.86, "S2": -0.71}, "mean_basin_volumes_Å3": {"Hg": 24.4, "Zn": 13.4, "S": 26.1}}, "ground_state": {"method": "r²SCAN", "program": "our DFT code", "energy_above_hull_meV_per_atom": 31, "magnetic_order": "none"}, "notes_on_the_results": {"notes": ["The remaining notes are on the crystal's structure and ground state.", "Without spin–orbit coupling, a narrow gap in r²SCAN of a compound of Sb, Te, Hg or Tl can be too wide as well as too narrow."]}, "run_times": {"this_property": ["Our DFT code, r²SCAN single point with Bader charges (8 atoms, 210 k-points): 23 s on 4 vCPUs (AMD EPYC)."]}}